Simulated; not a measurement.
{"formula": "CoGaTeO6", "space_group": "P4_2nm", "property": "Bader charges", "method": {"name": "r²SCAN+U (U = 2.3 eV on Co), with Bader's analysis of the density", "program": "our DFT code", "known_error": "In our tests on over 100 crystals, our DFT code's and VASP's mean charges of an element differed by 0.01 e in the median, and by about 0.3 e at most, in perchlorates, where our DFT code's match a calculation with all the electrons."}, "notes": ["A Bader charge is not an oxidation state: in a salt it's usually smaller, and in an alloy it also counts how the atoms share the space.", "Our own script averages the atoms' charges, and gives any maximum of the density on a bond between two like atoms of a non-metal or metalloid to those atoms.", "The values leave out spin–orbit coupling.", "The remaining notes are on the crystal's structure and ground state.", "In a compound of low-spin Fe, Co or Ni without moments, the gap in r²SCAN+U can be too wide as well as too narrow."], "values": {"mean_charges_e": {"Co": 1.6, "Ga": 2.07, "Te": 3.46, "O": -1.19}, "mean_basin_volumes_Å3": {"Co": 7.3, "Ga": 6.7, "Te": 8.5, "O": 11.2}}, "structure": {"cell": {"a": 4.493, "c": 8.894}, "sites": [["Co", "2a", 0, 0, 0], ["Ga", "2a", 0, 0, 0.3315], ["Te", "2a", 0, 0, 0.6656], ["O", "4c", 0.1907, 0.1907, 0.8341], ["O", "4c", 0.1948, 0.1948, 0.1637], ["O", "4c", 0.1977, 0.1977, 0.5017]], "relaxed_in": "r²SCAN+U (U = 2.3 eV on Co)", "starting_structure": "a guess, made by putting other elements into another crystal's structure, and relaxing or resizing it with learned potentials"}, "ground_state": {"method": "r²SCAN+U", "program": "our DFT code", "energy_above_hull_meV_per_atom": 1, "magnetic_order": "none"}, "run_times": {"this_property": ["Our DFT code, r²SCAN+U single point with Bader charges (18 atoms, 216 k-points): 50 s on 4 vCPUs (AMD EPYC)."]}}